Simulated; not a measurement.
{"formula": "La4Sb3As", "space_group": "Cmmm", "property": "Mössbauer parameters", "of": {"nucleus": "121Sb"}, "method": {"name": "r²SCAN+rVV10", "program": "dft", "known_error": "In our tests its isomer shifts missed 16 measured ones by 0.5 mm/s on average, and its quadrupole couplings missed 83 measured ones of various elements, three of them Sb's, by 10% in the median."}, "notes": ["The parameters are for atoms at rest. Velocities are for the γ ray of 37.13 keV. The coupling is eQVzz, for the ground level's tabulated quadrupole moment Q of −543 mb (Stone, IAEA, INDC(NDS)-0833, 2021). A site's number counts its element's sites in the structure's order.", "The isomer shift is against InSb, from the density at the nucleus by a straight line that is fitted to the measured shifts of 16 sites. In our tests that line put InSb itself at +0.47 mm/s, and not at zero. How well it ranks similar crystals hasn't been tested.", "Spin–orbit coupling is left out, which can move the gradients at and beside Sb. In our tests it moved some heavy elements' by next to nothing, and Bi's in Bi₂Se₃ by over half."], "caution": "The crystal's structure or ground state is in some doubt; see the notes after the results.", "values": {"sites": {"Sb1": {"isomer_shift_mm_per_s": 1.03, "quadrupole_coupling_mm_per_s": -0.26, "Vzz_1e21_V_per_m2": 0.6, "asymmetry": 0.01, "Vzz_axis": "along b (towards a neighbouring La)"}, "Sb2": {"isomer_shift_mm_per_s": 1.03, "quadrupole_coupling_mm_per_s": 0.24, "Vzz_1e21_V_per_m2": -0.54, "asymmetry": 0.5, "Vzz_axis": "at 19° to its shortest bond (to La)"}}, "mean_isomer_shift_mm_per_s": 1.03}, "structure": {"cell": {"a": 9.124, "b": 12.891, "c": 4.552}, "sites": [["La", "4g", 0.2402, 0, 0], ["La", "4j", 0, 0.2449, 0.5], ["Sb", "2c", 0.5, 0, 0.5], ["Sb", "4e", 0.25, 0.25, 0], ["As", "2d", 0, 0, 0.5]], "relaxed_in": "r²SCAN+rVV10", "starting_structure": "a calculated one from the Alexandria database"}, "ground_state": {"method": "r²SCAN+rVV10", "program": "dft", "energy_above_hull_meV_per_atom": 20, "magnetic_order": "none"}, "notes_on_the_results": {"notes": ["By Löwdin's projections, Sb1's valence shell holds 1.56 s and 3.92 p electrons, of which the p orbital along the axis of Vzz holds 1.30 electrons, and the two across it 1.31 each on average; Sb2's valence shell holds 1.53 s and 3.90 p electrons, of which the p orbital along the axis of Vzz holds 1.30 electrons, and the two across it 1.30 each on average. These counts move charge from anions to cations, so they compare only between sites with like neighbours, and to about 0.03 electron. In our tests an imbalance of under 0.2 electron followed the gradient poorly. In a few test crystals an s electron was worth about −19 mm/s of shift, and a p electron +1.", "The remaining notes are on the crystal's structure and ground state.", "The ground state's bands, in r²SCAN+rVV10, touch or overlap only slightly, and that functional can close a real gap."]}, "run_times": {"this_property": ["r²SCAN+rVV10 single point with electric field gradients, 2 runs (8 atoms): 17 s (686 k-points) and 28 s (1,458 k-points) on 16 vCPUs (AMD EPYC).", "r²SCAN+rVV10 single point (8 atoms, 336 k-points): 17 s on 16 vCPUs (AMD EPYC).", "Together these used 17 vCPU-minutes."]}}